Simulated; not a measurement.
{"formula": "Au2O3", "space_group": "Fdd2", "property": "point defect", "of": {"defect": "O vacancy", "site": ["O", "8a", 0, 0, 0.0648]}, "method": {"name": "HSE06 supercell at one k-point, with the atoms held where r²SCAN left them after a search in PBEsol, and corrected for its size", "program": "VASP 6.6.1, with our DFT code for the band gap and the permittivities, and pydefect 0.10.1 for the correction", "known_error": "Seven anion vacancies' levels were 0.5 eV from measured ones on average."}, "notes": ["The remaining notes are on the crystal's structure and ground state.", "In our tests on compounds of Rh, Ir, Pd, Pt or Au with oxygen or a halogen, the gap in r²SCAN was typically 30 to 50% narrower than HSE06's, which may itself be too wide."], "caution": "Some of these results are doubtful; see the notes after them.", "structure": {"cell": {"a": 10.539, "b": 12.871, "c": 3.907}, "sites": [["Au", "16b", 0.1168, 0.2045, 0], ["O", "8a", 0, 0, 0.0648], ["O", "16b", 0.0188, 0.3321, 0.1348]], "relaxed_in": "r²SCAN", "starting_structure": "a measured one from the Crystallography Open Database"}, "values": {"host_band_gap_eV": 2.52, "stable_charges": [0, -1], "transition_levels": [{"charges": "0/-1", "above_valence_band_eV": 1.83, "below_conduction_band_eV": 0.68}]}, "ground_state": {"method": "r²SCAN", "program": "our DFT code", "energy_above_hull_meV_per_atom": 0, "magnetic_order": "none"}, "notes_on_the_results": {"notes": ["Charges from +2 to −2 were calculated, in a supercell of 80 atoms whose images lie 10.5 Å apart. There, at one mean-value k-point, away from Γ, VASP relaxed ten defect structures with PBEsol, and then, with r²SCAN, the best at each charge that the defect held. A relaxation stops, often at its first step in the second functional, once it is predicted to gain under 4 meV more in the first or 8 meV in the second, and that gain is counted. One that runs out of steps may have up to 50 meV left. The size correction (after Kumagai and Oba) uses a static permittivity of 6.1 to 11.2 by axis. Of two sites it is on the one that is lowest at a charge of +2, by 1.08 eV in PBEsol. Its other charges were started only there, and on another site its levels may differ.", "VASP then ran HSE06 on two of the defect's structures and on the perfect cell, with the atoms held. Those are the states that were stable in r²SCAN or might become so, and the hybrid hasn't tested any other charge. The valence-band top is the perfect cell's highest level, moved by r²SCAN's step from its k-point to the true top, and the gap of 2.5 eV is HSE06's by our DFT code. These values leave out spin–orbit coupling, which narrows the ground state's gap by 0.02 eV.", "As the Fermi level rises through the gap, the defect's charge goes from 0 to −1. (0/−1) lies 1.83 eV above the valence-band top and 0.68 eV below the conduction-band bottom. No positive state was found to be stable in the gap.", "Counting from the valence-band top, the study from r²SCAN's energies, in the same gap, has (0/−1) at 1.95 eV.", "At a charge of 0, its 2 nearest Au (at first 1.96 Å away) move about 0.2 Å inwards. At a charge of −1, with one unpaired electron and 62% of the atoms' spin on two Au, its 2 nearest Au (at first 1.96 Å away) move about 0.2 Å inwards.", "HSE06 often makes so wide a gap too narrow, by a few tenths of an eV or, in the widest, by over 2 eV, so levels may lie further from one edge or both than is given, and one just inside the true gap may be missed."]}, "run_times": {"this_property": ["Our DFT code, r²SCAN single point (10 atoms, 81 k-points): 7 s on 4 vCPUs (AMD EPYC).", "Our DFT code, HSE06 single point with band energies (10 atoms, 162 k-points, bands at 3 k-points): 98 s on 16 vCPUs (AMD EPYC).", "Our DFT code, r²SCAN single point with band energies (10 atoms, 192 k-points, bands at 4 k-points): 13 s on 4 vCPUs (AMD EPYC).", "Our DFT code, r²SCAN DFPT Γ-point phonons, permittivity and Born charges with their ground state (10 atoms, 160 k-points, further k-points of its own for the field's response): 37 s on 16 vCPUs (AMD EPYC).", "pydefect, finite-size charge corrections, 11 runs: 2 s each on 4 vCPUs, summing to 22 s.", "Its runs, timed or not, include those on the perfect crystal, and the semilocal search for the defect's structures."]}}